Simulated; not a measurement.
{"formula": "Fr2KI3", "space_group": "P-3m1", "property": "barrier to an ion's migration", "of": {"ion": "K", "charge": 1, "mechanism": "vacancy", "path": "the easiest"}, "method": {"name": "r²SCAN+rVV10 in a supercell, on paths from nudged elastic bands in the learned potential PET-MAD", "program": "The DFT code, with UPET 0.3.1 and ASE 3.30 for the paths", "known_error": "For vacancies of singly charged cations in eleven crystals in our tests, plain r²SCAN missed measured barriers by 0.1 eV on average, and at worst by 0.3 eV."}, "notes": ["The barrier is the least energy, above the lowest form of one isolated vacancy, at which the hops that were found join into an endless path. The energy to make the vacancy, its binding to other defects, and zero-point motion are left out.", "The supercell has 54 atoms and repeats every 15.8 Å, with the crystal's lattice held. The vacancy is made by removing K⁺, against a uniform background charge, so no polaron goes with it.", "The potential's own figures and the size corrections come from structures that the learned potential PET-MAD relaxed and DFT didn't. The potential was trained on r²SCAN, and has no notion of charge.", "Each energy has its own size correction, for the strain between the defect and its periodic copies, which the potential finds in a cell of 324 atoms.", "The search follows a limited number of forms and hops, and can miss a lower path.", "Fixed settings of the search for hops, unless a run says otherwise: BFGS relaxes the defect's forms to 0.015 eV/Å or for 150 steps, whichever comes first. Each hop is first relaxed halfway along, in up to 5 of the roomiest ways past the atoms in between. Only hops that may bear on a barrier, and a few more, get a band, by one of those ways. Another way gets one only if its middle lies below that band's top, so a lower way can be missed. A band starts with 5 to 9 images between its ends, and has springs of 1 eV/Å² and the improved tangent. FIRE moves it to 0.3 eV/Å or for 25 steps, and then, with its top image climbing and looser limits for the others, to 0.04 eV/Å or for 80 steps. A band that passes a resting place is split there. A top image that hasn't settled is then moved on its own, by BFGS. A hop is given up if its ends relax to other places, if over 0.12 eV/Å is left on its top image, or if an atom jumps over 2.2 Å between images. In a larger cell BFGS relaxes each form and saddle to 0.01 eV/Å or for 110 steps, with a saddle kept from moving along its unstable mode, or along its band if none is found. It counts as lost there if its fastest atom's distance to one of its 4 nearest neighbours changes by over 0.3 Å. Any band still running 120 minutes into the search is stopped, and so is any relaxation at 180 minutes.", "Fixed settings of the denser bands in PET-MAD: up to 12 hops that still have no saddle, and may decide the easiest path or the barrier that was asked for, get such bands from two starts, and keep the lower. Those have 7 to 35 images between their ends, whatever number the run has set, and springs of 5 eV/Å². FIRE moves them whole for up to 250 steps, and only then do their top images climb, by BFGS. They are given up 220 minutes into the search, and in this potential the search's other two limits on time are 180 minutes longer than usual.", "Fixed settings of DFT's correction of a hop: it takes up to 10 quasi-Newton steps, which start from the potential's force constants and move no atom over 0.2 Å. They end once the next is predicted to change the energy by under 0.02 eV, or 0.06 after the last that is allowed, and that change is added. A saddle whose first forces reach 0.15 eV/Å (rms) is also tested by a step off it, if any step is left.", "The values leave out spin–orbit coupling.", "The remaining notes are on the crystal's structure and ground state.", "Nearly all the compounds of Fr from which the hull is built are copies of like elements' compounds, so a missing competing phase is likelier than usual.", "The gap of a halide in r²SCAN+rVV10 is typically 25 to 35% too narrow, by our tests.", "With spin–orbit coupling a gap in r²SCAN+rVV10 is usually too narrow, so it needn't be nearer the real one than the gap without."], "caution": "Some of these results are doubtful; see the notes after them.", "structure": {"cell": {"a": 5.276, "c": 13.342}, "sites": [["Fr", "2d", "1/3", "2/3", 0.3196], ["K", "1a", 0, 0, 0], ["I", "1b", 0, 0, 0.5], ["I", "2d", "1/3", "2/3", 0.8612]], "relaxed_in": "r²SCAN+rVV10", "starting_structure": "a guess, made by putting other elements into another crystal's structure, with its cell estimated from like compounds, by learned potentials and a fit to DFT's volumes"}, "values": {"barrier_eV": 0.69, "path_crosses_the_crystal": "in the ab plane", "hops_calculated_in_DFT": [{"between": "two K sites", "length_Å": 5.28, "direction": "along a", "saddle_above_the_lowest_form_eV": 0.69}], "neighbours_of_the_moving_ion": {"at_the_limiting_saddle": "4 I at 3.25 to 3.64 Å and 2 Fr at 4.31 to 5.02 Å", "nearest_other_atom_there": "K at 4.20 Å", "nearest_I_there_had_they_not_moved": "2.36 to 3.92 Å", "nearest_I_when_it_is_on_its_lattice_site": "6 at 3.57 Å"}, "size_correction_in_the_barrier_eV": 0.05, "by_the_learned_potential_alone": {"barrier_eV": 0.66, "energies_along_the_limiting_hop_without_size_correction_eV": [0.0, 0.06, 0.11, 0.31, 0.55, 0.6, 0.57, 0.35, 0.12, 0.06, 0.0], "limiting_hop_bows_by_Å": 0.7}}, "ground_state": {"method": "r²SCAN+rVV10", "program": "dft", "energy_above_hull_meV_per_atom": 47, "magnetic_order": "none"}, "notes_on_the_results": {"notes": ["In PET-MAD the perfect supercell is slightly unstable: relaxed from small random shifts, its atoms end up to 0.32 Å from their sites, and its energy falls by 0.9 meV per atom, or 0.05 eV in all. The hops are those of the distorted supercell, with one of each kind standing for the rest.", "On the potential's vacancy and saddle, r²SCAN+rVV10 found forces of 0.08 eV/Å (rms). Relaxing them in r²SCAN+rVV10 moved atoms by up to 0.18 Å. That took 1 step for the vacancy and 2 steps for the saddle.", "No barrier is given for all three directions, since K's sites don't join up in all three directions by hops of up to 13.3 Å, the longest that the search follows in so small a supercell.", "To the potential this lattice is squeezed, with a mean pressure of 0.5 GPa, which can shift its own values.", "No second potential knows these elements, so none checks it."]}, "run_times": {"this_property": ["The learned potential PET-MAD, relaxations and nudged elastic bands for a vacancy's hops (53 atoms, at least 1 path, minima and saddles relaxed again with 323 atoms): 2.4 min on 16 vCPUs (Intel Xeon).", "The learned potential PET-MAD, finite-difference Hessian to precondition DFT's steps, 2 runs (53 atoms): 33 to 38 s each on 4 vCPUs (AMD EPYC).", "r²SCAN+rVV10 single point, 5 runs (53 atoms, 1 k-point, charged cell): 91 s to 3.2 min each on 16 vCPUs, summing to 12 min.", "Together these used 3.9 vCPU-hours."]}}